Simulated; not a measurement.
{"formula": "C14H16CdN2O6S", "space_group": "C2/c", "property": "orbital make-up of the electronic states", "method": {"name": "r²SCAN+rVV10, with Löwdin's projections of the states", "program": "our DFT code", "known_error": "In our tests on 61 crystals, our DFT code and VASP agreed within 0.05 eV on a centre and 1 point on a share nine times in ten, but another choice of orbitals often changes a share by 10 to 60% of itself, and typically moves a centre by 0.1 eV, or by 0.3 for an early metal's d and 0.7 for a metal's p."}, "notes": ["Our DFT code projects the states on free atoms' orbitals, made orthogonal by Löwdin's method, and our own script averages over energy, so counts and shares are approximate.", "A shell's centre is the mean energy of the middle 80% of its filled states, over all its element's atoms, and its marks are the means around their 10% and 90% points. Its count includes its share of the bonds, so a formally empty shell has one too.", "What a shell has below the lowest energy that is counted, as in the 2s bands of N, O and F, is left out, so its count can be short.", "In our tests against measurement (in arXiv:1505.05245 and arXiv:2007.11150), r²SCAN put the d states of Zn and Cd 1.6 to 3.2 eV too high.", "Energies are from the valence-band top, and states are counted down to −12 eV, or −17 for Cd 4d. A shell may have gaps between its marks, so its centre is a mean and needn't be a level. Weight in a distant band can pull a mark far out, and the centre too.", "The shares of the highest filled and the lowest empty state are means over any states that are degenerate with them. Those within 0.3 eV can differ, since a flatter band nearby can outweigh that state.", "The rest of the states lies in shells that aren't named, such as most elements' outer s, or in no orbital, as between the atoms. Most metals' empty p shells aren't projected on, so their neighbours' counts and shares take in part of that weight.", "The remaining notes are on the crystal's structure and ground state.", "The gap in r²SCAN+rVV10 is typically 20 to 30% too narrow, by our tests."], "values": {"filled_shells": {"N 2p": {"electrons_per_atom": 3.7, "centre_eV": -4.23, "lower_mark_eV": -9.6, "upper_mark_eV": -0.9}, "H 1s": {"electrons_per_atom": 0.6, "centre_eV": -5.57, "lower_mark_eV": -9.4, "upper_mark_eV": -3.2}, "Cd 4d": {"electrons_per_atom": 10.0, "centre_eV": -6.48, "lower_mark_eV": -7.3, "upper_mark_eV": -4.8}, "C 2p": {"electrons_per_atom": 2.8, "centre_eV": -4.77, "lower_mark_eV": -9.2, "upper_mark_eV": -1.2}, "O 2p": {"electrons_per_atom": 5.0, "centre_eV": -3.46, "lower_mark_eV": -7.5, "upper_mark_eV": -0.8}, "S 3p": {"electrons_per_atom": 1.2, "centre_eV": -6.3, "lower_mark_eV": -7.6, "upper_mark_eV": -3.7}}, "shares_within_0.3_eV_of_the_valence_band_top_percent": {"C 2p": 83, "N 2p": 12, "O 2p": 2, "H 1s": 2, "the rest": 1}, "shares_within_0.3_eV_of_the_conduction_band_bottom_percent": {"C 2p": 72, "N 2p": 22, "H 1s": 2, "the rest": 4}, "shares_of_the_highest_filled_state_percent": {"C 2p": 91, "N 2p": 4, "O 2p": 2, "H 1s": 2, "the rest": 1}, "shares_of_the_lowest_empty_state_percent": {"C 2p": 68, "N 2p": 25, "H 1s": 2, "the rest": 5}}, "structure": {"cell": {"a": 15.131, "b": 14.7, "c": 6.91, "beta": 111.23}, "sites": [["N", "8f", 0.0925, 0.1652, 0.2535], ["H", "8f", 0.0802, 0.1466, 0.7463], ["H", "8f", 0.0991, 0.4178, 0.1344], ["H", "8f", 0.0893, 0.4708, 0.3219], ["H", "8f", 0.1919, 0.2844, 0.0842], ["H", "8f", 0.1992, 0.2555, 0.7309], ["H", "8f", 0.2161, 0.3027, 0.3485], ["H", "8f", 0.2002, 0.4126, 0.7534], ["H", "8f", 0.2221, 0.0613, 0.7514], ["Cd", "4e", 0, 0.2931, 0.25], ["C", "8f", 0.0447, 0.0828, 0.7491], ["C", "8f", 0.0479, 0.0851, 0.2512], ["C", "8f", 0.0926, 0.0006, 0.25], ["C", "8f", 0.1798, 0.1653, 0.2484], ["C", "8f", 0.1855, 0.0023, 0.2511], ["C", "8f", 0.2255, 0.2541, 0.2385], ["C", "8f", 0.2288, 0.0839, 0.2493], ["O", "8f", 0.0326, 0.3007, 0.6133], ["O", "8f", 0.0794, 0.4173, 0.8802], ["O", "8f", 0.1046, 0.4105, 0.2805], ["S", "4e", 0, 0.6418, 0.25]], "relaxed_in": "r²SCAN+rVV10", "starting_structure": "a measured one from the Crystallography Open Database"}, "ground_state": {"method": "r²SCAN+rVV10", "program": "our DFT code", "energy_above_hull_meV_per_atom": 149, "magnetic_order": "none"}, "run_times": {"this_property": ["Our DFT code, r²SCAN+rVV10 single point with density of states (80 atoms, 36 k-points, 324-point k-mesh for the density of states): 4.6 min on 16 vCPUs (AMD EPYC)."]}}